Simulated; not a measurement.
{"formula": "Sc4W2Al3C3", "space_group": "C2/c", "property": "Bader charges", "method": {"name": "r²SCAN, with Bader's analysis of the density", "program": "our DFT code", "known_error": "In our tests on over 100 crystals, our DFT code's and VASP's mean charges of an element differed by 0.01 e in the median, and by about 0.3 e at most, in perchlorates, where our DFT code's match a calculation with all the electrons."}, "notes": ["A Bader charge is not an oxidation state: in a salt it's usually smaller, and in an alloy it also counts how the atoms share the space.", "Our own script averages the atoms' charges, and gives any maximum of the density on a bond between two like atoms of a non-metal or metalloid to those atoms.", "Electrons between the atoms, as in an electride, count as an atom's unless the density has a maximum there.", "The values leave out spin–orbit coupling."], "structure": {"cell": {"a": 9.615, "b": 5.597, "c": 14.164, "beta": 103.53}, "sites": [["Sc", "8f", 0.1144, 0.0728, 0.0926], ["Sc", "8f", 0.2134, 0.0898, 0.4072], ["W", "8f", 0.0623, 0.4123, 0.9252], ["Al", "4e", 0, 0.8592, 0.25], ["Al", "8f", 0.1389, 0.4448, 0.2481], ["C", "4c", 0.25, 0.25, 0], ["C", "8f", 0.0789, 0.2633, 0.4999]], "relaxed_in": "r²SCAN", "starting_structure": "a calculated one from the Open Quantum Materials Database"}, "values": {"mean_charges_e": {"Sc": 1.57, "W": 0.45, "Al": -0.5, "C": -1.88}, "mean_basin_volumes_Å3": {"Sc": 10.6, "W": 18.4, "Al": 22.2, "C": 13.1}}, "ground_state": {"method": "r²SCAN", "program": "our DFT code", "energy_above_hull_meV_per_atom": 0, "magnetic_order": "none"}, "run_times": {"this_property": ["Our DFT code, r²SCAN single point with Bader charges (24 atoms, 243 k-points): 43 s on 16 vCPUs (Intel Xeon)."]}}